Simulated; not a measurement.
{"formula": "Hf4NiP", "space_group": "P4/mcc", "property": "surface energy and work function", "of": {"face": "(1 0 0)", "terminations": ["P, with Hf at 1.04 Å beneath it as cut", "Hf, with Hf at 1.14 Å and Ni at 2.15 Å beneath it as cut"]}, "method": {"name": "r²SCAN on a slab", "program": "dft", "known_error": "In our r²SCAN tests, work functions were 0.2 eV too low on average and up to 0.7 (37 faces of 16 crystals), and five elements' mean surface energies within 21% of measurement; compounds' are untested."}, "notes": ["The surface stress is rough: in our test on one face of a metal, it went from 0.8 to 1.9 N/m with the mesh and the thickness.", "The cut breaks 29.9 Hf–Hf (2.89 to 3.42 Å) and 23.9 Hf–P (2.75 Å) bonds per nm², for the two new faces together.", "The slab's two sides differ, so its energy and stress are their means, and any pair of numbers is in the order of the terminations.", "The slab is bare and stoichiometric. A learned potential (PET-OMat) chose its cut and starting positions, from which r²SCAN relaxed it, with its middle held. A reconstruction may have been missed, and no other thickness was tried.", "The values leave out spin–orbit coupling."], "structure": {"cell": {"a": 6.378, "c": 5.25}, "sites": [["Hf", "8m", 0.1575, 0.3366, 0], ["Ni", "2a", 0, 0, 0.25], ["P", "2c", 0.5, 0.5, 0.25]], "relaxed_in": "r²SCAN", "starting_structure": "a calculated one from the Materials Project", "slab": {"atoms": 24, "thickness_A": 12.8, "surface_cell": {"a": 5.25, "b": 6.38, "gamma": 90.0}}}, "values": {"mean_surface_energy_J_per_m2": 2.19, "work_function_eV": [4.54, 3.71], "mean_tensile_surface_stress_averaged_over_directions_N_per_m": 0.5, "outer_atoms_move_out_from_slab_middle_A": [{"P": -0.15}, {"Hf": -0.18}]}, "ground_state": {"method": "r²SCAN", "program": "dft", "energy_above_hull_meV_per_atom": 64, "magnetic_order": "none"}, "notes_on_the_results": {"notes": ["Another cut of this face gives 1.99 J/m²."]}, "run_times": {"this_property": ["The learned potential PET-OMat, first guess at the structure, which DFT may not use (12 atoms): 13 s on 4 vCPUs (AMD EPYC).", "The learned potential PET-OMat, screening and relaxations of candidate slabs, 4 runs (at most 112 atoms): from 44 s (1 face) to 2.5 min (13 faces) on 16 vCPUs (AMD EPYC), summing to 5.1 min.", "r²SCAN relaxation in a fixed cell, 5 runs (cell with vacuum, 5 steps): from 32 s (24 atoms, 36 k-points) to 2.1 min (48 atoms, 18 k-points) on 16 vCPUs (AMD EPYC), summing to 5.8 min.", "r²SCAN single point, 9 runs: from 22 s (12 atoms, 1,053 k-points) to 2.9 min (48 atoms, 45 k-points, cell with vacuum) on 16 vCPUs, summing to 9.8 min.", "Together these used 5.5 vCPU-hours.", "These runs were for 5 cuts of its faces together."]}}